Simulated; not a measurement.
{"formula": "Ba2Zn(PO4)2", "space_group": "C2/m", "property": "Bader charges", "method": {"name": "r²SCAN, with Bader's analysis of the density", "program": "our DFT code", "known_error": "In our tests on over 100 crystals, our DFT code's and VASP's mean charges of an element differed by 0.01 e in the median, and by about 0.3 e at most, in perchlorates, where our DFT code's match a calculation with all the electrons."}, "notes": ["A Bader charge is not an oxidation state: in a salt it's usually smaller, and in an alloy it also counts how the atoms share the space.", "Our own script averages the atoms' charges, and gives any maximum of the density on a bond between two like atoms of a non-metal or metalloid to those atoms.", "The remaining notes are on the crystal's structure and ground state.", "The gap in r²SCAN is typically 20 to 30% too narrow, by our tests."], "structure": {"cell": {"a": 12.203, "b": 5.199, "c": 6.877, "beta": 105.4}, "sites": [["Ba", "4i", 0.3258, 0, 0.2862], ["Zn", "2a", 0, 0, 0], ["P", "4i", 0.3644, 0, 0.798], ["O", "4i", 0.2438, 0, 0.654], ["O", "4i", 0.453, 0, 0.6788], ["O", "8j", 0.1249, 0.2583, 0.0638]], "relaxed_in": "r²SCAN", "starting_structure": "a calculated one, made by putting other elements into a structure from the Materials Project or the Crystallography Open Database and relaxing it with the learned potential PET-OMat"}, "values": {"mean_charges_e": {"Ba": 1.68, "Zn": 1.41, "P": 3.85, "O": -1.56}, "mean_basin_volumes_Å3": {"Ba": 24.6, "Zn": 12.9, "P": 2.8, "O": 16.4}}, "ground_state": {"method": "r²SCAN", "program": "our DFT code", "energy_above_hull_meV_per_atom": 37, "magnetic_order": "none"}, "notes_on_the_results": {"notes": ["The basins leave out 5% of the cell, where the density is under 0.001 electrons per bohr³."]}, "run_times": {"this_property": ["Our DFT code, r²SCAN single point with Bader charges (13 atoms, 192 k-points): 28 s on 4 vCPUs (AMD EPYC)."]}}